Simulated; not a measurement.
{"formula": "ScMg3Pt3", "space_group": "Cmmm", "property": "optical response and colour of a metal", "method": {"name": "r²SCAN", "program": "dft", "known_error": "In our tests on 21 metals, its reflectance near 633 nm missed the measured one by 4 percentage points in the median, but by 19 to 28 in copper, TiN and AuAl₂, and in an earlier test by 38 in VN."}, "notes": ["The spectrum is that of independent particles, without local fields or spin–orbit coupling. The free electrons' damping isn't calculated, but taken as 0.1 eV. The transitions between bands are smeared by 0.1 eV, and their lifetimes, which would smooth peaks and dips, are left out.", "A reflectance is a flat surface's at normal incidence, and the colour is that of its mirror reflection in daylight. They and ε are means over polarisations. The film is free-standing and has that mean ε, and the sunlight is AM1.5G. The sphere is far smaller than the wavelength, and a value for a range is a mean over photon energy.", "The lowest plasmon is taken as the first energy at which ε₁ rises through zero with an ε₂ under 2, or under 5 if that zero is sharp. The strongest peak of energy loss can lie far higher. Over 8 eV ε₁ often grazes zero, so the plasmon can be many eV wide, and another zero could have counted. Its energy hasn't been tested against measurement."], "structure": {"cell": {"a": 9.239, "b": 9.284, "c": 5.936}, "sites": [["Sc", "4g", 0.2419, 0, 0], ["Mg", "4h", 0.2572, 0, 0.5], ["Mg", "4i", 0, 0.2472, 0], ["Mg", "4j", 0, 0.2527, 0.5], ["Pt", "4k", 0, 0, 0.2571], ["Pt", "8m", 0.25, 0.25, 0.254]], "relaxed_in": "r²SCAN", "starting_structure": "a calculated one from the Alexandria database"}, "values": {"unscreened_plasma_energy_of_free_electrons_eV": 4.47, "least_unscreened_plasma_energy_over_polarisations_eV": 3.31, "polarisation_of_plasmon_and_onset": "along a", "lowest_plasmon_eV": 8.94, "interband_onset_eV": null, "reflectance_percent": {"450 nm": 45, "550 nm": 57, "633 nm": 65, "650 nm": 66}, "permittivity_at_633_nm": {"ε1": -8.6, "ε2": 13}, "interband_ε2": {"0.5 eV": 73, "0.75 eV": 48, "1 eV": 35, "1.25 eV": 28, "1.5 eV": 22, "2 eV": 12, "3 eV": 10, "5 eV": 5.8}, "plasmonic_quality_−ε1/ε2_at_633_nm": 0.66, "colour_CIELAB": {"L*": 80, "a*": 2, "b*": 12, "C*": 12}, "sunlight_absorbed_by_an_opaque_piece_percent": 35, "daylight_through_a_10_nm_film_percent": 36, "width_of_hyperbolic_range_eV": 0.0, "absorption_of_a_small_sphere_in_water_um2_per_um3": {"400 to 700 nm": 24, "700 to 1350 nm": 4.6}, "mean_interband_ε2_from_800_to_2500_nm": 38}, "ground_state": {"method": "r²SCAN", "program": "dft", "energy_above_hull_meV_per_atom": 93, "magnetic_order": "none"}, "notes_on_the_results": {"notes": ["The free electrons' plasma energy is 4.47 eV (5.2 along a, 4.7 along b and 3.3 along c). The plasmon is given for light polarised along a, where the crystal conducts best. That polarisation's ε₁ first rises through zero at 4.63 eV, but with an ε₂ of 5.2 that is too damped to count as a plasmon. The lowest zero that is sharp, or has little loss, is the plasmon at 8.94 eV.", "For light polarised along a, the ε₂ of the transitions between bands is already over 1 at 0.3 eV, the lowest energy that is looked at, so no onset is given. A clear window, in which it stays under 1 just above the plasmon, is looked for only where the plasmon lies under 5 eV.", "At 633 nm, by axis, ε is −11 + 9.5i along a, −7.6 + 11i along b and −7.0 + 18i along c. Depending on the polarisation, it reflects 71% along a, 62% along b and 61% along c, a contrast of 11 points by the unrounded values.", "The absorption of a small sphere of it in water has no strong, clear peak between 0.5 and 5 eV, but rises to 76 μm² per μm³ by 5 eV. The sphere's plasmon needs ε₁ near −3.5 and a small ε₂.", "From 2.84 eV to 3.71 eV, ε₁ is negative for one polarisation and positive for another, and that is the widest of several such stretches. But to count as hyperbolic it has to be larger in size than ε₂ in both, and no such range is 0.05 eV wide. Within that stretch it comes nearest at 3.08 eV, where ε is −1.2 + 8.9i along a, 0.97 + 9.3i along b and −3.5 + 13i along c."]}, "run_times": {"this_property": ["r²SCAN single point with independent-particle optics (14 atoms, 250 k-points, 212 bands, k·p interpolation between the k-points): 4.1 min on 4 vCPUs (Intel Xeon)."]}}